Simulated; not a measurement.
{"formula": "Ba4HfTi3O12", "space_group": "I4mm", "property": "surface energy and band edges", "of": {"face": "(1 1 0)", "terminations": ["half a plane of O, with Ba2Ti2O2 at 1.43 Å beneath it as cut", "half a plane of O, with Ba2HfTiO2 at 1.47 Å beneath it as cut"]}, "method": {"name": "r²SCAN on a slab, with HSE06 for the band edges that are marked so", "program": "dft", "known_error": "In our tests on ten faces, ionisation energies were on average 0.4 eV off in HSE06 and 0.8 in r²SCAN, and up to 1.1 and 1.7 too low (MgO), and seven faces' affinities 0.3 and 0.4 eV off on average, and up to 0.9 and 1.2; the surface energy is untested."}, "notes": ["Those differ slightly, which adds to the error of any difference between the runs, and can by itself fail a check.", "The band edges are the crystal's own, and leave out the face's states in the gap, which either side may hold.", "The cut leaves half of one plane on each side, and a face that ends in a whole plane can have very different values.", "The cut breaks 25.7 Ba–O (2.83 to 2.92 Å) and 8.6 Ti–O (1.96 to 2.01 Å) bonds per nm², for the two new faces together.", "The slab's two sides differ, so its energy and stress are their means, and any pair of numbers is in the order of the terminations.", "The slab is bare and stoichiometric. A learned potential (PET-OMat) chose its cut and starting positions, from which r²SCAN relaxed it, with its middle held. A reconstruction may have been missed.", "The values leave out spin–orbit coupling.", "The remaining notes are on the crystal's structure and ground state.", "The gap in r²SCAN is typically 20 to 30% too narrow, by our tests."], "values": {"mean_surface_energy_J_per_m2": 1.35, "ionisation_energy_eV": [5.95, 6.85], "electron_affinity_eV": [3.45, 4.35], "ionisation_energy_hse06_eV": [6.68, 7.6], "electron_affinity_hse06_eV": [3.09, 4.01], "filled_surface_states_above_valence_top_eV": 0.67, "mean_tensile_surface_stress_averaged_over_directions_N_per_m": 0.3, "outer_atoms_move_out_from_slab_middle_A": [{"O": -0.19}, {"O": -0.2}]}, "structure": {"cell": {"a": 8.061, "c": 8.185}, "sites": [["Ba", "8c", 0.2493, 0.2493, 0], ["Hf", "2a", 0, 0, 0.2527], ["Ti", "2a", 0, 0, 0.7507], ["Ti", "4b", 0, 0.5, 0.2377], ["O", "2a", 0, 0, 0.0001], ["O", "2a", 0, 0, 0.5129], ["O", "4b", 0, 0.5, 0.0154], ["O", "8d", 0.2496, 0, 0.7557], ["O", "8d", 0.2574, 0, 0.2584]], "relaxed_in": "r²SCAN", "starting_structure": "an ordered model of a disordered alloy, made by putting other elements into a structure from the Materials Project or the Crystallography Open Database and relaxing it with the learned potential PET-OMat", "slab": {"atoms": 60, "thickness_A": 17.1, "surface_cell": {"a": 7.02, "b": 7.02, "gamma": 108.6}}}, "ground_state": {"method": "r²SCAN", "program": "dft", "energy_above_hull_meV_per_atom": 8, "magnetic_order": "none"}, "notes_on_the_results": {"notes": ["Another cut of this face gives 1.3 J/m², as the mean of its two sides."]}, "run_times": {"this_property": ["The learned potential PET-OMat, first guess at the structure, which DFT may not use (20 atoms): 8 s on 4 vCPUs (Intel Xeon).", "The learned potential PET-OMat, screening and relaxations of candidate slabs, 6 runs (at most 128 atoms): from 68 s (1 face) to 6.4 min (12 faces) on 16 vCPUs (AMD EPYC), summing to 15 min.", "r²SCAN single point, 23 runs: from 18 s (40 atoms, 9 k-points, cell with vacuum) to 11 min (120 atoms, 40 k-points, cell with vacuum) on 16 vCPUs, summing to 40 min.", "r²SCAN single point, 7 runs: from 20 s to 28 s (both of those: 20 atoms, 45 k-points) on 4 vCPUs (AMD EPYC), summing to 2.8 min.", "r²SCAN relaxation in a fixed cell, 6 runs (cell with vacuum): from 32 s (40 atoms, 9 k-points, 7 steps) to 77 s (60 atoms, 9 k-points, 8 steps) on 16 vCPUs (AMD EPYC), summing to 5.0 min.", "r²SCAN single point with band energies, 3 runs (9 k-points, cell with vacuum): from 54 s (60 atoms, bands at 13 k-points) to 2.4 min (100 atoms, bands at 16 k-points) on 16 vCPUs (AMD EPYC), summing to 4.5 min.", "r²SCAN single point with band energies, 2 runs (20 atoms, bands at 1 k-point): 15 s (3×3×3 k-mesh) and 16 s (32 k-points) on 4 vCPUs (AMD EPYC).", "HSE06 single point (20 atoms, 32 k-points): 25 s on 16 vCPUs (AMD EPYC).", "HSE06 single point, 3 runs (4 k-points, cell with vacuum): from 7.5 min (40 atoms) to 21 min (60 atoms) on 16 vCPUs (AMD EPYC), summing to 38 min.", "r²SCAN single point, 2 runs (100 atoms, cell with vacuum): 3.3 min (9 k-points) and 8.1 min (49 k-points) on 16 vCPUs (AMD EPYC).", "Together these used 31 vCPU-hours.", "These runs were for 8 cuts of its faces together."]}}